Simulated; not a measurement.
{"title": "Next cycle's ligand exchange, on α-cristobalite SiO₂(101) with 4.9 single silanols per nm²: first InMe₃ binds at O–H and loses Me as CH₄; then H₂O replaces the grafted group's Me with OH, releasing CH₄ (twice); and in this step Hf(NMe₂)₄ binds at the grafted group's O–H and loses NMe₂ as HNMe₂", "sort": "next cycle's ligand exchange", "process": "Steps of this sort occur in a precursor's half-cycle of atomic layer deposition. These molecules and this surface are one of many combinations that were calculated for comparison, and need not be a working process.", "equation": "In–O–H* + Hf(NMe₂)₄ → In–O–Hf(NMe₂)₃* + HNMe₂", "notation": "A star marks what is bound to the surface. The atoms before a grafted atom count the surface's hydrogens that its ligands have taken, and it may be bonded to more. Me is methyl and NMe₂ is dimethylamido.", "surface": "α-cristobalite SiO₂(101) with 4.9 single silanols per nm², carrying the product of O–H* + InMe₃ → O–InMe₂* + CH₄, and then of O–InMe₂* + H₂O → O–InMe(OH)* + CH₄, and then of O–InMe(OH)* + H₂O → O–In(OH)₂* + CH₄. Its In atom is bonded to one O and one OH of the face's own", "molecules": ["InMe₃, trimethylindium (TMIn)", "H₂O, water", "Hf(NMe₂)₄, tetrakis(dimethylamido)hafnium (TDMAH)", "HNMe₂, dimethylamine"], "series": [{"series": "on α-cristobalite SiO₂(101) with 4.9 single silanols per nm²: first InMe₃ binds at O–H and loses Me as CH₄; then H₂O replaces the grafted group's Me with OH, releasing CH₄ (twice); and in this step M(NMe₂)₄ binds at the grafted group's O–H and loses NMe₂ as HNMe₂", "what_changes": "the central atom M", "here": "Hf"}, {"series": "on α-cristobalite SiO₂(101) with 4.9 single silanols per nm²: first InMe₃ binds at O–H and loses Me as CH₄; then H₂O replaces the grafted group's Me with OH, releasing CH₄ (twice); and in this step HfL₄ binds at the grafted group's O–H and loses L as HL", "what_changes": "the ligand L", "here": "NMe₂"}, {"series": "on α-cristobalite SiO₂(101) with 4.9 single silanols per nm², at a grafted M–OH: Hf(NMe₂)₄ binds at O–H and loses NMe₂ as HNMe₂", "what_changes": "the hydroxide or amide that is grafted beneath", "here": "In(OH)₂"}], "method": {"slab": "The slab was cut from the bulk crystal, with two sheets of tetrahedra. Its lowest layers are held at the bulk's places, and their cut bonds are capped with H. Its top was annealed with the learned potential PET-MAD-S 1.6, and r²SCAN+rVV10 then chose among several forms. The cell has r²SCAN+rVV10's own lattice constants. For this record DFT relaxed all but the 40 held atoms of the slab's 116 (InSi₃₂H₁₇O₆₆), in a periodic cell of 12.86 by 12.86 Å at 99° (1.63 nm²) that is 30 Å high.", "dft": "Plane-wave PAW DFT in our DFT code, with a cutoff of 540 eV (around which the plane waves fade out), the Γ point alone, Gaussian smearing of 0.01 eV and a dipole correction. Each gas is one molecule in a box, at the same cutoff. Structures were converged on r²SCAN+rVV10's own forces, to 0.03 eV/Å unless a doubt says otherwise, by our optimiser, in which a learned potential only chooses the next point. Each energy is then a single point with a search for lower electronic states, magnetic ones included. The values in HSE06-D3(BJ), rev-vdW-DF2, RPBE and ωB97M-V are such single points on r²SCAN+rVV10's structures, and not those methods' own minima or saddles. RPBE has no dispersion term, so can put a state that dispersion binds, as it does a large adsorbed molecule, far too high.", "search": "Paths were searched with the potential PET-MAD (PET-MAD-S 1.6, learned from r²SCAN without spin), with D3(BJ) added. From 4 choices of reacting atoms it relaxed 288 poses with the bonds half made, tried to climb from 33 of them to saddles, and drove the bonds from 20 other starts, and found 49 paths, repeats included. A second learned potential made 190 further searches for saddles and relaxed 200 poses of the adsorbed gas. 10 of the lowest paths were then tried in DFT. The record gives one that runs downhill from the gas if there is one, and otherwise the lowest, preferring those without side reactions. Each saddle has a negative curvature in DFT, and was followed down on both sides. A lower path, or another reaction altogether, may exist. Any barrier between the gas and the path's start wasn't searched for in DFT.", "zero_point_terms": "They are harmonic, from the vibrations of 16 atoms at and around the reacting bonds, with all the others held. Each is for r²SCAN+rVV10's own states, and needn't suit a method whose value is between others. None is given for a value whose free molecule isn't wholly among those atoms.", "warnings": "The optimiser's points go through the program's interface for dynamics, which can warn of a trajectory's energy whenever the search jumps to an unrelated structure. A real change of electronic state at a given structure shows against its single point, and is then listed as a doubt."}, "known_errors": ["This sort of step missed our check against measurements. Against 4 measured apparent activation energies, of silanes with silica's OH and of water with Al–CH₃, with zero-point terms added, r²SCAN+rVV10 was off by 0.27 eV on average (31% of their mean size), and too low in 2. On the same structures the error was 0.26 eV (30%) in HSE06-D3(BJ), 0.28 eV (33%) in rev-vdW-DF2, 0.48 eV (56%) in RPBE. Of 5 differences over 0.3 eV between those cases, r²SCAN+rVV10 had the right sign in 3, and was off by 0.45 eV (55%) on average. One reference was measured in supercritical CO₂, and one is our slope through two measured rates. No barrier of a metal precursor, or on a nitride, was checked. As a rough test of energies, one molecule's ligand exchanges in r²SCAN+rVV10 released this share of a whole cycle's measured heat, which includes the film's condensation: 72% for Al₂O₃.", "In 97 random steps of this kind, searched with one potential, a second search with twice the tries found a path more than 0.1 eV lower, or one with no barrier, in 16, where barriers averaged 0.9 eV. Three slower ones hadn't ended, and neither search can find a mechanism that wasn't among its routes.", "On our structures, mostly of non-metals, VASP's single points repeated 133 of r²SCAN+rVV10's barriers to 0.008 eV on average (1% of their mean size), and 159 reaction energies to 0.012 eV (1%). A finer k-mesh moved such values by under 0.01 eV on average (under 1%), and by 0.17 eV at most.", "Energies are electronic ones, extrapolated to no smearing, with no zero-point, thermal or entropy terms and no spin–orbit coupling. They hold for this slab and coverage, and the slab's size wasn't varied for this case."], "doubts": ["Some of these results are doubtful; see the notes after them."], "reacting_bonds": {"site_and_mechanism": "at an OH bonded to one In, with that group's own hydrogen", "bonds_to_form": ["H113–N128", "Hf117–O111"], "bonds_to_break": ["O111–H113"], "bonds_free_to_break_or_stay": ["Hf117–N128"]}, "outcome": "One saddle was found on the path. The path's largest rise is from the path's end to the products apart.", "values": [{"quantity": "barrier"}, {"quantity": "saddle's energy from the gas", "definition": "The energy of the saddle less that of the reactants apart. It's negative where the saddle lies below the gas's level.", "eV": {"r²SCAN+rVV10": -1.84, "HSE06-D3(BJ)": -1.73, "rev-vdW-DF2": -1.54, "RPBE": -0.06, "ωB97M-V": -1.75}, "agreement": "The slab's 4 methods with dispersion agree on the sign, and span 0.30 eV, or 16% of r²SCAN+rVV10's value. RPBE, without dispersion, has the same sign as r²SCAN+rVV10."}, {"quantity": "reverse barrier"}, {"quantity": "largest rise", "definition": "Each method's own largest rise from one state to a later one, between the reactants and the products, among the states that it calculated. In r²SCAN+rVV10 it's from the path's end to the products apart.", "eV": {"r²SCAN+rVV10": 1.47, "HSE06-D3(BJ)": 1.41, "rev-vdW-DF2": 1.34, "RPBE": 0.35, "ωB97M-V": 1.5}, "agreement": "The slab's 4 methods with dispersion span 0.16 eV, or 11% of r²SCAN+rVV10's value.", "zero_point_term_to_add_eV": {"r²SCAN+rVV10": -0.1}}, {"quantity": "adsorption energy", "definition": "The energy of the adsorbed complex less that of the reactants apart. It's negative where the gas binds, before it reacts. Only places near the reacting sites were searched.", "eV": {"r²SCAN+rVV10": -2.3, "HSE06-D3(BJ)": -2.21, "rev-vdW-DF2": -1.98, "RPBE": -0.29, "ωB97M-V": -2.36}, "agreement": "The slab's 4 methods with dispersion agree on the sign, and span 0.38 eV, or 17% of r²SCAN+rVV10's value. RPBE, without dispersion, has the same sign as r²SCAN+rVV10."}, {"quantity": "reaction energy", "definition": "The energy of the products apart less that of the reactants apart. It's negative where the step releases energy. The surface after was relaxed from this path's end, and may not be in its lowest form.", "eV": {"r²SCAN+rVV10": -1.44, "HSE06-D3(BJ)": -1.41, "rev-vdW-DF2": -1.26, "RPBE": -0.84, "ωB97M-V": -1.4}, "agreement": "The slab's 4 methods with dispersion agree on the sign, and span 0.18 eV, or 12% of r²SCAN+rVV10's value. RPBE, without dispersion, has the same sign as r²SCAN+rVV10."}, {"quantity": "reaction energy to the lowest product found", "definition": "The same equation's energy, to the lowest product of a separate search over sites and conformers, which a learned potential proposed and DFT relaxed. No path to that product was calculated. This case's series take this value. Its route or site, before it relaxed: at an OH on In, with the proton of a neighbour, an OH bonded to one In and one Si, with the protons on and beside the graft free to move. In it O97 is bonded to H115, Si73 and Hf117; O103 is bonded to Si81, In110 and Hf117; O104 is bonded to H112 and Si82; O111 is bonded to H113 and In110; H112 is bonded to O104; H113 is bonded to O111; O114 is bonded to H116, Hf117 and In110; H115 is bonded to O97; H116 is bonded to O114; Hf117 is bonded to N146, N128, O114, N137, O97 and O103. It's the lower of the two in r²SCAN+rVV10, but in RPBE the product of the plain reaction energy lies lower.", "eV": {"r²SCAN+rVV10": -2.59, "HSE06-D3(BJ)": -2.42, "rev-vdW-DF2": -2.2, "RPBE": -0.68, "ωB97M-V": -2.67}, "agreement": "The slab's 4 methods with dispersion agree on the sign, and span 0.47 eV, or 18% of r²SCAN+rVV10's value. RPBE, without dispersion, has the same sign as r²SCAN+rVV10."}, {"quantity": "reaction energy before anything leaves", "definition": "The energy of the path's end less that of the reactants apart.", "eV": {"r²SCAN+rVV10": -2.91, "HSE06-D3(BJ)": -2.82, "rev-vdW-DF2": -2.59, "RPBE": -1.18, "ωB97M-V": -2.9}, "agreement": "The slab's 4 methods with dispersion agree on the sign, and span 0.32 eV, or 11% of r²SCAN+rVV10's value. RPBE, without dispersion, has the same sign as r²SCAN+rVV10."}, {"quantity": "desorption energy of what leaves", "definition": "The energy of the products apart less that of the path's end. It includes the surface's relaxation afterwards, and no barrier to it was searched for.", "eV": {"r²SCAN+rVV10": 1.47, "HSE06-D3(BJ)": 1.41, "rev-vdW-DF2": 1.34, "RPBE": 0.35, "ωB97M-V": 1.5}, "agreement": "The slab's 4 methods with dispersion agree on the sign, and span 0.16 eV, or 11% of r²SCAN+rVV10's value. RPBE, without dispersion, has the same sign as r²SCAN+rVV10.", "zero_point_term_to_add_eV": {"r²SCAN+rVV10": -0.1}}], "notes": ["In the potential, 1 of the 49 paths that were found reached the product with no saddle.", "In the search for the lowest product the protons around the graft could move. So its bridging O usually keeps an H, with a neighbouring group having lost one instead, and the graft can gain a further bond to the surface. The equation shows neither."], "states": {"about": "All of these are r²SCAN+rVV10's, unless a key names another method. An atom's number is its place in the cell, and a bonded neighbour is any atom within about 1.3 times the sum of the covalent radii, which at a saddle can be a mere contact. Energies count from the surface before the step, with any arriving gas far away. An imaginary wavenumber is from DFT's curvature along a direction that the optimiser's model gave, so its size is a lower limit. Stiff vibrations are the harmonic ones above 1300 cm⁻¹, of the atoms around the reacting bonds alone. A slab's gap and edges are those of the whole thin slab at its k-points, surface states and underside included, so they aren't the material's own. Where a molecule has no bound empty level, its LUMO is a state of its box. The dipole is the whole cell's, and is positive where its positive end is on top.", "in_order": [{"state": "the surface before the step", "is": "a minimum", "lengths_Å": {"O111–H113": 0.96}, "stiff_vibrations_per_cm": [3850], "bonded_neighbours_Å": {"O111": "H113 0.96, In110 2.00", "H113": "O111 0.96"}, "bader_charges_e": {"O111": -1.2, "H113": 0.57}, "gap_eV": {"r²SCAN+rVV10": 5.06, "HSE06-D3(BJ)": 6.2}, "band_edges_from_the_vacuum_eV": {"r²SCAN+rVV10": {"highest_filled": -7.61, "lowest_empty": -2.55}, "HSE06-D3(BJ)": {"highest_filled": -8.48, "lowest_empty": -2.28}}, "dipole_e_Å": 0.27}, {"state": "the arriving gas", "is": "a molecule of HfC₈H₂₄N₄", "lengths_Å": {"Hf117–N128": 2.04}, "bonded_neighbours_Å": {"Hf117": "N119 2.03, N137 2.03, N146 2.04, N128 2.04", "N128": "C127 1.44, C129 1.45, Hf117 2.04"}, "bader_charges_e": {"Hf117": 2.4, "N128": -1.27}, "homo_lumo_gap_eV": {"r²SCAN+rVV10": 4.44, "HSE06-D3(BJ)": 4.79}}, {"state": "the adsorbed complex", "is": "a minimum off the path, the lowest that was found with the gas whole, which may lie at another site", "energy_eV": -2.3, "lengths_Å": {"Hf117–N128": 2.06, "Hf117–O114": 2.17, "N137–In110": 2.17}, "bonded_neighbours_Å": {"In110": "O98 2.02, O111 2.05, O114 2.14, O103 2.40, N137 2.17", "O114": "H116 0.97, In110 2.14, Hf117 2.17", "Hf117": "N119 2.03, N146 2.04, N128 2.06, N137 2.38, O114 2.17", "N128": "C127 1.44, C129 1.45, Hf117 2.06", "N137": "C138 1.47, C136 1.48, In110 2.17, Hf117 2.38"}, "bader_charges_e": {"In110": 1.93, "O114": -1.31, "Hf117": 2.48, "N128": -1.24, "N137": -1.22, "sum over the atoms from the gas": 0.17}, "gap_eV": {"r²SCAN+rVV10": 2.73, "HSE06-D3(BJ)": 3.57}, "dipole_e_Å": 0.2, "other_bonds_since_the_reactants": "In110–N137 and O114–Hf117 formed"}, {"state": "the path's start", "is": "a minimum", "energy_eV": -2.14, "lengths_Å": {"H113–N128": 2.68, "Hf117–O111": 2.14, "O111–H113": 0.97, "Hf117–N128": 2.05}, "other_bonds_since_the_reactants": "In110–N137 formed"}, {"state": "the saddle", "is": "a saddle", "energy_eV": -1.84, "lengths_Å": {"H113–N128": 1.5, "Hf117–O111": 2.11, "O111–H113": 1.1, "Hf117–N128": 2.18}, "angles_deg": {"O111–H113–N128": 140, "Hf117–N128–H113": 70, "H113–O111–Hf117": 79, "N128–Hf117–O111": 69}, "imaginary_wavenumber_per_cm": 550, "bonded_neighbours_Å": {"O111": "H113 1.10, Hf117 2.11, In110 2.14", "H113": "O111 1.10, Hf117 2.19", "Hf117": "N119 2.01, N146 2.02, N128 2.18, N137 2.30, O111 2.11, H113 2.19, C120 2.86", "N128": "C127 1.46, C129 1.46, Hf117 2.18"}, "bader_charges_e": {"O111": -1.3, "H113": 0.57, "Hf117": 2.46, "N128": -1.26}, "gap_eV": {"r²SCAN+rVV10": 3.28, "HSE06-D3(BJ)": 4.21}, "dipole_e_Å": 1.0, "other_bonds_since_the_reactants": "In110–N137 formed"}, {"state": "the path's end", "is": "a minimum", "energy_eV": -2.91, "lengths_Å": {"H113–N128": 1.02, "Hf117–O111": 1.93, "O111–H113": 2.59, "Hf117–N128": 2.37}, "bonded_neighbours_Å": {"O111": "Hf117 1.93, In110 2.11", "H113": "N128 1.02", "Hf117": "O111 1.93, N119 2.04, N146 2.04, N137 2.31, N128 2.37", "N128": "H113 1.02, C127 1.47, C129 1.48, Hf117 2.37"}, "bader_charges_e": {"O111": -1.26, "H113": 0.39, "Hf117": 2.46, "N128": -1.11}, "gap_eV": {"r²SCAN+rVV10": 3.82, "HSE06-D3(BJ)": 4.67}, "dipole_e_Å": 1.0, "other_bonds_since_the_reactants": "In110–N137 formed"}, {"state": "the surface after the step", "is": "a minimum", "lengths_Å": {"Hf117–O111": 1.9}, "bonded_neighbours_Å": {"O111": "Hf117 1.90, In110 2.11", "Hf117": "O111 1.90, N146 2.02, N119 2.03, N137 2.16"}, "bader_charges_e": {"O111": -1.24, "Hf117": 2.41}, "gap_eV": {"r²SCAN+rVV10": 3.71, "HSE06-D3(BJ)": 4.64}, "band_edges_from_the_vacuum_eV": {"r²SCAN+rVV10": {"highest_filled": -5.17, "lowest_empty": -1.47}, "HSE06-D3(BJ)": {"highest_filled": -5.82, "lowest_empty": -1.17}}, "dipole_e_Å": 1.14, "other_bonds_since_the_reactants": "In110–N137 formed"}, {"state": "the leaving gas", "is": "a molecule of C₂H₇N", "lengths_Å": {"H113–N128": 1.01}, "bonded_neighbours_Å": {"H113": "N128 1.01", "N128": "H113 1.01, C129 1.45, C127 1.45"}, "bader_charges_e": {"H113": 0.34, "N128": -1.03}, "homo_lumo_gap_eV": {"r²SCAN+rVV10": 5.15, "HSE06-D3(BJ)": 5.6}}]}, "structures": {"about": "Positions in Å of the reacting groups and the atoms that hold them, with the vacuum along +z. The slab is periodic in its plane, so two bonded atoms may be printed a cell apart. The minima and saddles are r²SCAN+rVV10's.", "the path's start": "In110 2.77 11.25 15.25; O111 3.00 13.44 15.30; H113 3.57 13.90 14.67; Hf117 3.37 13.91 17.36; C118 5.55 11.70 17.96; N119 4.86 12.92 18.33; C120 5.63 13.70 19.28; H121 6.55 11.90 17.56; H122 5.67 11.03 18.82; H123 5.00 11.15 17.19; H124 5.75 13.17 20.23; H125 5.14 14.65 19.49; H126 6.64 13.94 18.90; C127 5.53 15.15 15.72; N128 4.46 15.50 16.64; C129 4.17 16.92 16.60; H130 6.44 15.74 15.91; H131 5.80 14.09 15.81; H132 5.26 15.34 14.67; H133 3.38 17.16 17.30; H134 3.86 17.25 15.59; H135 5.06 17.51 16.86; C136 2.20 10.94 18.30; N137 2.08 11.89 17.19; C138 0.66 12.26 17.04; H139 3.22 10.60 18.41; H140 1.54 10.07 18.16; H141 1.89 11.42 19.24; H142 0.52 12.97 16.22; H143 0.03 11.39 16.83; H144 0.30 12.72 17.96; C145 2.00 14.96 20.00; N146 2.06 14.86 18.56; C147 1.02 15.61 17.90; H148 2.79 14.38 20.47; H149 2.10 16.01 20.33; H150 1.04 14.60 20.39; H151 1.12 15.55 16.80; H152 0.01 15.25 18.16; H153 1.07 16.68 18.15", "the saddle": "In110 2.77 11.29 15.18; O111 2.95 13.41 15.37; H113 3.80 14.11 15.32; Hf117 3.41 13.62 17.42; C118 5.64 11.40 18.00; N119 4.91 12.61 18.29; C120 5.61 13.46 19.24; H121 6.64 11.62 17.61; H122 5.76 10.77 18.89; H123 5.12 10.80 17.25; H124 5.64 13.02 20.24; H125 5.10 14.44 19.33; H126 6.63 13.68 18.92; C127 6.07 14.87 16.12; N128 4.62 14.99 16.22; C129 4.19 16.37 16.03; H130 6.59 15.44 16.91; H131 6.38 13.83 16.19; H132 6.43 15.27 15.16; H133 3.10 16.42 15.97; H134 4.59 16.79 15.11; H135 4.51 17.02 16.86; C136 2.18 10.73 18.25; N137 2.08 11.76 17.22; C138 0.67 12.16 17.09; H139 3.20 10.36 18.33; H140 1.52 9.88 18.04; H141 1.89 11.13 19.23; H142 0.54 12.91 16.31; H143 0.03 11.31 16.83; H144 0.30 12.58 18.04; C145 2.33 15.01 20.07; N146 2.29 14.76 18.65; C147 1.22 15.51 18.00; H148 3.11 14.40 20.55; H149 2.54 16.07 20.29; H150 1.38 14.76 20.55; H151 1.18 15.30 16.93; H152 0.24 15.26 18.42; H153 1.37 16.60 18.11", "the path's end": "In110 2.79 11.40 15.22; O111 3.01 13.50 15.32; H113 4.96 15.20 15.30; Hf117 3.47 13.83 17.16; C118 5.93 11.86 17.52; N119 5.13 12.98 17.98; C120 5.67 13.54 19.20; H121 6.95 12.17 17.24; H122 6.03 11.09 18.30; H123 5.48 11.39 16.64; H124 5.63 12.82 20.03; H125 5.12 14.44 19.50; H126 6.72 13.85 19.08; C127 5.94 16.02 16.88; N128 4.70 15.61 16.20; C129 3.86 16.79 15.90; H130 5.69 16.39 17.88; H131 6.60 15.16 16.98; H132 6.45 16.81 16.32; H133 2.98 16.48 15.34; H134 4.41 17.53 15.31; H135 3.55 17.24 16.84; C136 2.58 10.90 18.38; N137 2.27 11.86 17.33; C138 0.82 12.15 17.35; H139 3.64 10.62 18.33; H140 1.98 9.99 18.29; H141 2.38 11.32 19.37; H142 0.57 12.86 16.55; H143 0.22 11.24 17.19; H144 0.53 12.59 18.31; C145 2.28 15.21 19.74; N146 2.25 15.00 18.30; C147 1.12 15.68 17.70; H148 3.09 14.64 20.20; H149 2.43 16.27 20.00; H150 1.34 14.89 20.20; H151 1.08 15.51 16.62; H152 0.17 15.33 18.13; H153 1.17 16.77 17.86"}, "notes_on_the_results": {"doubts": ["The prepared surface is metastable. ", "Another proposed path, which might be lower, came to nothing in DFT. It reacted in another way first.", "One of the potential's lowest adsorbed complexes reacted as DFT relaxed it, by this step or another, so there may be a way with no barrier, or a deeper well before the saddle.", "This path's product lies 1.2 eV above the lowest that was found in r²SCAN+rVV10, so the rise to it is this path's alone, and the step's may be far lower."]}, "run_times": ["search for the lowest product with the learned potential PET-MAD and D3(BJ), 4 runs (121 to 153 atoms): 332 to 842 s each on 16 vCPUs (AMD EPYC, Intel Xeon).", "first guesses at the step's saddles with the learned potential PET-MAD and D3(BJ), 4 runs (121 to 153 atoms): 369 to 718 s each on 16 vCPUs (AMD EPYC, Intel Xeon).", "relaxations with a learned potential, and not DFT, 5 runs (116 to 153 atoms): 30 to 94 s each on one shared H100.", "checks of the proposed structures with the learned potential PET-MAD and D3(BJ), 5 runs (121 to 153 atoms): 36 to 1,605 s each on 8 vCPUs (AMD EPYC, Intel Xeon).", "r²SCAN+rVV10 relaxation in our DFT code, with the learned potential PET-MAD choosing the steps, 27 runs (112 to 153 atoms): 32 to 490 s each on 16 vCPUs (AMD EPYC, Intel Xeon).", "r²SCAN+rVV10 single point in our DFT code, with a search for lower electronic states, 30 runs (112 to 153 atoms): 43 to 238 s each on 16 vCPUs (AMD EPYC, Intel Xeon).", "r²SCAN+rVV10 relaxation of a molecule in our DFT code, with the learned potential PET-MAD choosing the steps, 4 runs (3 to 13 atoms): 12 to 39 s each on 8 vCPUs (AMD EPYC).", "r²SCAN+rVV10 single point of a molecule in our DFT code, with a search for lower electronic states, 4 runs (3 to 13 atoms): 15 to 108 s each on 8 vCPUs (AMD EPYC, Intel Xeon).", "search for the step's paths with the learned potential PET-MAD and D3(BJ) (153 atoms): 6,483 s on 16 vCPUs (AMD EPYC).", "searches for saddles and their ends with a learned potential, and not DFT, 3 runs (153 atoms): 27 to 268 s each on one shared H100.", "turning groups about their bonds, with no energies: 5 s on 4 vCPUs (AMD EPYC).", "r²SCAN+rVV10 relaxation of a molecule in our DFT code, with the learned potential PET-MAD choosing the steps (37 atoms): 97 s on 16 vCPUs (AMD EPYC).", "r²SCAN+rVV10 single point of a molecule in our DFT code, with a search for lower electronic states (37 atoms): 53 s on 16 vCPUs (AMD EPYC).", "r²SCAN+rVV10 search for saddles and their ends in our DFT code, with the learned potential PET-MAD choosing the steps (153 atoms): 6,716 s on 16 vCPUs (AMD EPYC).", "relaxations with the learned potential PET-MAD and D3(BJ), 2 runs (143 atoms): 120 to 242 s each on 16 vCPUs (AMD EPYC, Intel Xeon).", "rev-vdW-DF2 single point in our DFT code, with a search for lower electronic states, 2 runs (116 to 143 atoms): 57 to 78 s each on 16 vCPUs (AMD EPYC, Intel Xeon).", "RPBE single point in our DFT code, with a search for lower electronic states, 2 runs (116 to 143 atoms): 35 to 40 s each on 16 vCPUs (AMD EPYC).", "HSE06-D3(BJ) single point in our DFT code, with a search for lower electronic states (143 atoms): 16 s on one H100.", "ωB97M-V single point in our DFT code, with a search for lower electronic states (143 atoms): 48 s on one H100.", "rev-vdW-DF2 single point of a molecule in our DFT code, with a search for lower electronic states (37 atoms): 39 s on 16 vCPUs (AMD EPYC).", "RPBE single point of a molecule in our DFT code, with a search for lower electronic states (37 atoms): 22 s on 16 vCPUs (AMD EPYC).", "HSE06-D3(BJ) single point of a molecule in our DFT code, with a search for lower electronic states (37 atoms): 14 s on one H200.", "ωB97M-V single point of a molecule in our DFT code, with a search for lower electronic states (37 atoms): 29 s on one H200.", "rev-vdW-DF2 single point of a molecule in our DFT code, with a search for lower electronic states (10 atoms): 20 s on 8 vCPUs (AMD EPYC).", "RPBE single point of a molecule in our DFT code, with a search for lower electronic states (10 atoms): 13 s on 8 vCPUs (AMD EPYC).", "HSE06-D3(BJ) single point of a molecule in our DFT code, with a search for lower electronic states (10 atoms): 24 s on 8 vCPUs (AMD EPYC).", "ωB97M-V single point of a molecule in our DFT code, with a search for lower electronic states (10 atoms): 57 s on 8 vCPUs (AMD EPYC).", "HSE06-D3(BJ) single point in our DFT code, with a search for lower electronic states (116 atoms): 17 s on one H200.", "ωB97M-V single point in our DFT code, with a search for lower electronic states (116 atoms): 37 s on one H200.", "rev-vdW-DF2 single points on 4 structures in our DFT code, with a search for lower electronic states (153 atoms): 329 s on 16 vCPUs (AMD EPYC).", "RPBE single points on 4 structures in our DFT code, with a search for lower electronic states (153 atoms): 360 s on 16 vCPUs (Intel Xeon).", "HSE06-D3(BJ) single points on 4 structures in our DFT code, with a search for lower electronic states (153 atoms): 76 s on one H200.", "ωB97M-V single points on 4 structures in our DFT code, with a search for lower electronic states (153 atoms): 152 s on one H200.", "r²SCAN+rVV10 force constants by finite differences in our DFT code, 6 runs (37 to 153 atoms): 224 to 1,746 s each on 16 vCPUs (AMD EPYC).", "r²SCAN+rVV10 force constants by finite differences in our DFT code (10 atoms): 162 s on 8 vCPUs (AMD EPYC)."]}